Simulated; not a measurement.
{"formula": "URhGa", "space_group": "P-62m", "property": "electric field gradients and quadrupole couplings", "method": {"name": "r²SCAN", "program": "dft", "known_error": "In our tests on 74 crystals, none a known magnet or with a U, 83 quadrupole couplings lay typically 10% from the measured ones, but small ones can be far off, and in four salts with nearly degenerate d orbitals Fe's Mössbauer splittings were mostly 1.6 to 3 times too large."}, "notes": ["The gradients are for atoms at rest. Vzz is the tensor's principal value of largest size. A coupling is the size of eQVzz/h, for the isotope's tabulated quadrupole moment Q (Stone, IAEA, INDC(NDS)-0833, 2021). A site's number counts its element's sites in the structure's order.", "Spin–orbit coupling is left out, which can move the gradients at and beside U. In our tests it moved some heavy elements' by next to nothing, and Bi's in Bi₂Se₃ by over half.", "The remaining notes are on the crystal's structure and ground state.", "A partly filled 5f shell has several states in r²SCAN, and a calculation can end in one that is up to 0.1 eV per atom above the lowest, with another gap and another ranking of the magnetic orders. In our tests, r²SCAN's volumes for metals with moments on uranium ran from 4% too small to 7% too large.", "DFT can miss strong correlation in the 5f bands of uranium, so the real states at the Fermi level may be quite different.", "r²SCAN can give a metal moments that are too large, or that the real one lacks, and can choose the wrong order."], "caution": "Some of these results are doubtful; see the notes after them.", "structure": {"cell": {"a": 6.96, "c": 4.026}, "sites": [["U", "3f", 0.4205, 0, 0], ["Rh", "1a", 0, 0, 0], ["Rh", "2d", "1/3", "2/3", 0.5], ["Ga", "3g", 0.7624, 0, 0.5]], "relaxed_in": "r²SCAN", "starting_structure": "a calculated one from the Materials Project"}, "values": {"sites": {"U": {"Vzz_1e21_V_per_m2": null}, "Rh1": {"Vzz_1e21_V_per_m2": -2.87, "asymmetry": 0.58}, "Rh2": {"Vzz_1e21_V_per_m2": 17.5, "asymmetry": 0.1}, "Ga": {"Vzz_1e21_V_per_m2": -5.24, "asymmetry": 0.08, "Vzz_axis": "along c", "isotope": "69Ga", "quadrupole_coupling_size_MHz": 21.7, "highest_NQR_line_MHz": 10.8}}}, "ground_state": {"method": "r²SCAN", "program": "dft", "energy_above_hull_meV_per_atom": 0, "magnetic_order": "antiferromagnetic"}, "notes_on_the_results": {"notes": ["In 10²¹ V/m², Vzz comes out as +35.0 (asymmetry 0.45) at U. That isn't given as a value, since the f shell may be partly filled, and this calculation can't be relied on for which of its orbitals are filled.", "By Löwdin's projections, Ga's p orbital along the axis of Vzz holds 0.78 electrons, and the two across it 0.69 each on average. These counts move charge from anions to cations, so they compare only between sites with like neighbours, and to about 0.03 electron. In our tests an imbalance of under 0.2 electron followed the gradient poorly.", "At Rh1 and Rh2, a coarser mesh of k-points may change the gradient by up to a quarter, or by 0.04 × 10²¹ V/m² where it is small.", "The gradients are those of the magnetic state, whose order, uneven filling of the orbitals or slight distortion can give a site a gradient or an asymmetry that the structure's symmetry forbids. Where it makes a site's atoms differ, the largest is given. Vzz runs from −5.24 to −4.59 at Ga and from +32.6 to +35.0 at U. An NQR line leaves out the hyperfine field of that order, which would split it.", "The remaining notes are on the crystal's structure and ground state.", "The ground state's moments on uranium are the spins alone, without the orbital moments that spin–orbit coupling brings. The real moments on uranium, and their order, may be quite different, and in many such metals they vanish.", "In its magnetic order, a distortion shifts atoms by up to 0.04 Å, which is averaged out in the structure that is given."]}, "run_times": {"this_property": ["r²SCAN single point with electric field gradients, 2 runs (18 atoms, spin-polarised): 1.9 min (256 k-points) and 4.2 min (576 k-points) on 16 vCPUs (AMD EPYC).", "r²SCAN single point (18 atoms, 384 k-points, spin-polarised): 3.5 min on 16 vCPUs (AMD EPYC).", "Together these used 2.6 vCPU-hours."]}}